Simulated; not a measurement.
{"formula": "BaCO3", "space_group": "Pnma", "property": "elastic stiffness", "method": {"name": "r²SCAN, from the stresses under strains of about 1% with the atoms relaxed, at 0 K", "program": "dft", "known_error": "In our tests of r²SCAN on semiconductors and insulators without moments, the bulk modulus was typically 6% from the measured one (167 crystals), and the shear modulus 4%, mostly too high (57)."}, "notes": ["The constants are the independent ones, in Voigt's notation, with x along a and y in the plane of a and b.", "The first three moduli are a polycrystal's, as Hill's means of Reuss's and Voigt's bounds, and they give the sound speeds and the Debye temperature. The hydrostatic bulk modulus is a single crystal's, in the limit of zero pressure. The minimum conductivity is Cahill's estimate of what vibrations alone would carry in the same solid fully disordered, at high temperature, and isn't the crystal's.", "An elastically stable crystal can still have unstable vibrations.", "The remaining notes are on the crystal's structure and ground state.", "The gap in r²SCAN is typically 20 to 30% too narrow, by our tests."], "structure": {"cell": {"a": 6.4, "b": 5.333, "c": 8.942}, "sites": [["Ba", "4c", 0.2456, 0.25, 0.0838], ["C", "4c", 0.0824, 0.25, 0.7438], ["O", "4c", 0.0896, 0.25, 0.5998], ["O", "8d", 0.0824, 0.0406, 0.8161]], "relaxed_in": "r²SCAN", "starting_structure": "a measured one from the Crystallography Open Database"}, "values": {"bulk_modulus_GPa": 54.2, "shear_modulus_GPa": 23.4, "young_modulus_GPa": 61.3, "poisson_ratio": 0.31, "elastically_stable": true, "elastic_constants_GPa": {"C11": 53.7, "C12": 37.1, "C13": 41.2, "C22": 120, "C23": 52.2, "C33": 92.4, "C44": 27.9, "C55": 26.5, "C66": 22.8}, "density_g_per_cm3": 4.29, "hydrostatic_bulk_modulus_GPa": 49.8, "bulk_modulus_bounds_GPa": [49.8, 58.5], "shear_modulus_bounds_GPa": [22.3, 24.5], "universal_anisotropy_index": 0.67, "bulk_over_shear_modulus": 2.32, "young_moduli_along_x_y_z_GPa": [33.2, 84.9, 54.8], "linear_compressibilities_along_x_y_z_per_TPa": [14.7, 2.57, 2.83], "longitudinal_sound_speed_km_per_s": 4.46, "transverse_sound_speed_km_per_s": 2.33, "mean_sound_speed_km_per_s": 2.61, "debye_temperature_K": 313, "minimum_lattice_thermal_conductivity_W_per_m_K": 0.83}, "measured": ["The measured bulk modulus is 50.4 GPa, with a pressure derivative of 1.9, from a fitted equation of state (quoted by Vidal-Daza et al., Physics and Chemistry of Minerals, 2023).", "Crystals usually soften as they warm, so a modulus that is measured at room temperature tends to lie below the true one at 0 K.", "Measured: bulk modulus 50 GPa (witherite, isothermal, pressure derivative assumed 4, DAC compression).", "Measured: bulk modulus 50.4 GPa (witherite, single crystal, 298 K, high-pressure X-ray diffraction).", "Measured: density 4.29 g/cm³ (293 K).", "Measured: density 4.2865 g/cm³ (witherite).", "Measured: density 4.3 g/cm³ (288 K)."], "ground_state": {"method": "r²SCAN", "program": "dft", "energy_above_hull_meV_per_atom": 0, "magnetic_order": "none"}, "run_times": {"this_property": ["r²SCAN relaxation in a fixed cell for the elastic constants, 7 runs (20 atoms, 72 k-points): from 15 s (5 steps) to 64 s (7 steps) on 16 vCPUs, summing to 3.3 min."]}}